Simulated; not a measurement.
{"step": "AlBrCl2* → AlBrCl* + Cl*", "face": "Al₃Ti(110)", "about": "Part of a network of reactions for the thermal atomic layer deposition of Al3Ti on itself. The slab was cut from the crystal at rev-vdW-DF2's lattice (a = 3.833, c = 8.610 Å), and is 8.1 Å thick, with its lowest 57% of atoms held and Al outermost. In rev-vdW-DF2 it had the lowest surface energy of 23 endings of 9 low-index faces that aren't polar, each in its smallest cell, at chemical potentials midway between those of the film's equilibria with its two neighbouring solids. In rev-vdW-DF2's tests of this slab with Cl, CO and an adatom, a finer k-mesh than the energies' moved an energy of adsorption by up to 0.03 eV (1.9%), a wider cell (where the site was the same) by 0.007 eV (0.5%), and more held layers by 0.07 eV (4.5%), where the percentages are of those energies' mean size.", "method": "Plane-wave PAW DFT in our DFT code. rev-vdW-DF2 made the structures and vibrations, from starts that learned potentials proposed, and r²SCAN+rVV10, optB88-vdW and RPBE are single points on those structures. optB88-vdW is close kin to rev-vdW-DF2, so their agreement shows little, and RPBE has no dispersion, so it binds large fragments too weakly. A star marks what is adsorbed. Each fragment is alone in its cell on a clean face, where a film that grows is crowded and rough. Energies are electronic, with no zero-point energy unless they say so. The slab is Al66Ti18, with its lowest 48 atoms held, in a cell of 1.40 nm² by 25 Å, with a dipole correction. Its k-mesh is 2×2 shifted for structures and 3×3 shifted for energies, which are extrapolated from a Gaussian smearing of 0.2 eV. Each energy had a search for lower electronic states. rev-vdW-DF2's also tested for a magnet, and the other methods have spin only where it found one. Wavenumbers are with the slab held still, so by the reduced mass the stretch of a bond to one of its atoms is too low, by up to about half where that atom is much the lighter. Reactants and products are each at their lowest found, and apart, from runs that aren't among those timed here. Free molecules and solids were relaxed in rev-vdW-DF2 too, in cells and meshes of their own, and each method has one cutoff for them and the slab. Atoms count as bonded within 1.22 times the sum of their covalent radii plus 0.1 Å, and hollows of different stacking aren't told apart.", "search": "The learned potential PET-MAD began 18 scans and 40 guesses with the bonds half made, and refined the lowest, which it also tried at 24 other places. Another learned potential climbed from 32 copies of the lowest tops. DFT tried 3 of the lowest paths, and a lower one may exist. Moves between sites and conformers are taken to be faster than the step. One calculator jumped between all these structures, which is the likely cause of any warning on its trajectory's energy.", "known_errors": ["Against 15 barriers of small molecules on Ru, Rh, Ir and NiAl, derived from measurements (three are those of functionals that match molecular beams, one of them RPBE), the mean absolute error was 0.41 eV (46% of the mean size) in rev-vdW-DF2, 0.50 (55%) in r²SCAN+rVV10, 0.35 (39%) in optB88-vdW and 0.16 (18%) in RPBE. On average rev-vdW-DF2 put the 7 from the gas 0.56 eV (77%) too low, the 5 splittings on the surface 0.29 eV (31%) too low and the 3 recombinations 0.28 eV (22%) too high. In rev-vdW-DF2, 29 differences between them of over 0.2 eV (0.87 on average) were 58% off, and 86% had the right sign. So rev-vdW-DF2 missed our pass mark (0.2 eV and 25%, with differences under 50% off and 85% right in sign). RPBE met it. Trends between faces are barely tested. No measured case had a halogen, a precursor or a large ligand, or was on Mo or a silicide.", "In all 26 whole reactions that were checked against tabulated enthalpies (of metal halides, carbonyls and RuO₄), all four methods put the way from the gaseous precursor to the film too far uphill, by a mean 1.6 to 1.9 eV a molecule (47% to 57% of the mean size). Their spread doesn't show this error, and how it's shared among the steps is unknown.", "A random 162 steps were searched again on PET-MAD alone, about three times as hard and from another seed. In rev-vdW-DF2 its top was over 0.1 eV lower (about 14% of a typical barrier) in 24, and that much higher in 11. Only 10 of the lower ones were converged saddles that lead to the products, and those were at most 0.5 eV lower.", "As a test of the program alone, VASP made r²SCAN+rVV10 single points on the same structures for 1099 steps of smaller fragments without spin. Its barriers differed from our DFT code's by a mean 0.004 eV (0.6% of their mean size), and by at most 0.03."], "outcome": "The top is a saddle that was converged on DFT's forces, with a negative curvature along its mode. DFT relaxations from its two sides gave the structures before and after it. Those could stop at 0.05 eV/Å, so either may be a shelf and no true minimum.", "top_above_the_reactants_eV": {"rev-vdW-DF2": 0.22, "r²SCAN+rVV10": 0.26, "optB88-vdW": 0.23, "RPBE": 0.22, "range": "0.04 eV, 17% of their mean size (0.04 eV without RPBE)"}, "top_above_the_free_molecule_eV": {"rev-vdW-DF2": -1.9, "r²SCAN+rVV10": -1.93, "optB88-vdW": -1.87, "RPBE": -1.01, "range": "0.92 eV, 55% of their mean size (0.06 eV without RPBE)", "signs": "agree"}, "reaction_energy_eV": {"rev-vdW-DF2": 0.17, "r²SCAN+rVV10": 0.2, "optB88-vdW": 0.19, "RPBE": 0.1, "range": "0.10 eV, 61% of their mean size (0.03 eV without RPBE)", "signs": "agree"}, "rates": {"about": "By transition-state theory, at kT/h over the highest in free energy of the top and the two sides, with no tunnelling, diffusion or count of equivalent paths. Where two fragments meet, a constant is per site, and is to be multiplied by both coverages. The adsorbate's atoms vibrate harmonically on a rigid slab, with imaginary modes and those under 50 cm⁻¹ raised to that, which understates the entropy of what is loosely bound.", "°C": [200, 300, 400], "forward": {"rev-vdW-DF2_zero_point_change_to_the_top_eV": -0.01, "rev-vdW-DF2_prefactor_over_the_top_at_300_°C_per_s": "5.1e+12", "log10_rate_constant_per_s": {"rev-vdW-DF2": [10.5, 10.9, 11.2], "r²SCAN+rVV10": [10.1, 10.5, 10.9], "optB88-vdW": [10.3, 10.8, 11.1], "RPBE": [10.5, 10.9, 11.2], "range": [0.4, 0.4, 0.3], "range_without_RPBE": [0.4, 0.4, 0.3]}}, "backward": {"rev-vdW-DF2_zero_point_change_to_the_top_eV": 0.0, "rev-vdW-DF2_prefactor_over_the_top_at_300_°C_per_s": "1.7e+12", "log10_rate_constant_per_s": {"rev-vdW-DF2": [11.8, 11.9, 11.9], "r²SCAN+rVV10": [11.6, 11.7, 11.8], "optB88-vdW": [11.8, 11.9, 12.0], "RPBE": [11.0, 11.2, 11.4], "range": [0.8, 0.7, 0.6], "range_without_RPBE": [0.2, 0.2, 0.2]}}, "from_the_gas": {"about": "Of an ideal gas that is trapped at every collision, and then either leaves or takes this step, on 15 sites a nm².", "collisions_per_site_and_s_at_10_Pa": [6100.0, 5500.0, 5100.0], "log10_chance_per_collision": {"rev-vdW-DF2": [0.0, 0.0, 0.0], "r²SCAN+rVV10": [0.0, 0.0, 0.0], "optB88-vdW": [0.0, 0.0, 0.0], "RPBE": [0.0, 0.0, 0.0], "range": [0.0, 0.0, 0.0], "range_without_RPBE": [0.0, 0.0, 0.0]}}}, "in_rev-vdW-DF2": {"apart": {"AlBrCl2*": "Al to 4 Al and 1 Ti; Cl to 1 Al (×2)", "AlBrCl*": "Al to 4 Al and 1 Ti; Br to 1 Al; Cl to 1 Al", "Cl*": "Cl to 2 Al"}, "along_the_path": {"before": {"eV_against_the_top_on_the_structures_mesh": -0.21, "parting_Al1–Cl3_Å": 2.37, "bonded": "Al to 4 Al and 1 Ti; Cl to 1 Al (×2)"}, "top": {"eV_against_the_top_on_the_structures_mesh": 0.0, "parting_Al1–Cl3_Å": 3.09, "bonded": "Al to 4 Al and 1 Ti; Br to 1 Al; Cl to 1 Al (×2)"}, "after": {"eV_against_the_top_on_the_structures_mesh": -0.06, "parting_Al1–Cl3_Å": 3.6, "bonded": "Al to 4 Al and 1 Ti; Br to 1 Al; Cl to 2 Al; Cl to 1 Al"}}, "at_the_top": {"bonds_to_the_slab_Å": {"Al1–Ti(s)": [2.59], "Al1–Al(s)": [2.86, 2.87, 2.9, 2.91], "Br2–Al(s)": [2.9], "Cl3–Al(s)": [2.29], "Cl4–Al(s)": [2.53]}, "own_bonds_Å": {"Al1–Br2": 2.38, "Al1–Cl4": 2.27}, "bader_charge_e": -1.49, "bader_charges_e": {"Al1": 0.96, "Br2": -0.77, "Cl3": -0.82, "Cl4": -0.85}, "work_function_eV": {"clean": 4.3, "with_it": 4.71}, "d_band_centre_of_the_bonded_atoms_when_clean_eV": 1.23, "largest_move_of_a_slab_atom_Å": 0.1, "wavenumbers_cm-1": "71i 33 48 60 75 97 121 154 170 241 353 377", "structure_Å": "Al1 0.00 0.00 1.31; Br2 1.40 -1.23 2.79; Cl3 -2.22 -1.98 2.15; Cl4 -1.13 1.56 2.51; Ti(s) 0.03 -0.03 -1.28; Al(s) 1.41 2.13 -0.06; Al(s) -1.34 -2.20 0.04; Al(s) -1.39 2.17 0.07; Al(s) 1.43 -2.19 0.05"}}, "notes": ["No barrier was sought between the gas and its adsorbed state."], "run_times": ["a search for a fragment's poses with the learned potential PET-MAD (88 atoms): 432 s on 16 vCPUs (Intel Xeon).", "a search for a step's saddles with the learned potential PET-MAD (88 atoms): 592 s on 16 vCPUs (Intel Xeon).", "rev-vdW-DF2 search for a saddle and its ends in our DFT code, with the learned potential PET-MAD choosing the steps, 2 runs (88 atoms): 215 to 408 s each on 16 vCPUs (AMD EPYC).", "rev-vdW-DF2 relaxation of a slab in our DFT code (84 atoms): 22 s on 16 vCPUs (AMD EPYC).", "rev-vdW-DF2 single point on a slab in our DFT code, with a search for lower electronic states, 3 runs (84 to 88 atoms): 16 to 306 s each on 16 vCPUs (AMD EPYC, Intel Xeon).", "r²SCAN+rVV10 single point on a slab in our DFT code, with a search for lower electronic states, 2 runs (84 to 88 atoms): 87 to 219 s each on 16 vCPUs (AMD EPYC, Intel Xeon).", "optB88-vdW single point on a slab in our DFT code, with a search for lower electronic states, 2 runs (84 to 88 atoms): 23 to 42 s each on 16 vCPUs (AMD EPYC).", "RPBE single point on a slab in our DFT code, with a search for lower electronic states, 2 runs (84 to 88 atoms): 21 to 44 s each on 16 vCPUs (AMD EPYC).", "searches for saddles and their ends with a learned potential, and not DFT (88 atoms): 32 s on one shared H100.", "rev-vdW-DF2 force constants of an adsorbate by finite differences in our DFT code (88 atoms): 451 s on 16 vCPUs (Intel Xeon)."]}